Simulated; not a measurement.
{"formula": "Bi12SnO20", "space_group": "I23", "property": "shifts of the vibrations at Γ with pressure", "method": {"name": "harmonic modes at Γ, from force constants by perturbation theory in r²SCAN, in cells with 2% less and more volume, with the shape and atoms relaxed", "program": "The DFT code, with our own scripts for the modes and their slopes", "known_error": "In our tests on 14 insulators without moments, half of 62 measured slopes, all under 10 cm⁻¹ per GPa, were met within 0.4, and nine in ten within 1.1."}, "notes": ["A Grüneisen parameter is −d ln ν/d ln V, and a slope is that times the frequency over the bulk modulus, both at zero pressure and 0 K.", "Under 50 cm⁻¹ neither a Grüneisen parameter nor a slope counts as a value, since a small error in the forces can change them much.", "In our tests, two codes' Grüneisen parameters differed by up to 0.15 for lines above 170 cm⁻¹, and mostly by up to 0.4 for those from 90 to 150, and none under 90 was compared. For a line near 90 cm⁻¹ that pressure softens fast, they were −5.9 and −4.4.", "Polar modes are taken at their transverse frequencies.", "The vibrations are calculated without spin–orbit coupling, which can shift them with such heavy atoms.", "The remaining notes are on the crystal's structure and ground state.", "With spin–orbit coupling a gap in r²SCAN is usually too narrow, so it needn't be nearer the real one than the gap without."], "caution": "The crystal's structure or ground state is in some doubt; see the notes after the results.", "values": {"highest_mode_slope_cm-1_per_GPa": 5.7, "highest_mode_gruneisen_parameter": 0.53, "least_gruneisen_parameter_of_modes_from_50_cm-1": -0.4, "modes": [{"frequency_cm-1": 46, "symmetry": "T", "allowed_in": "Raman and infrared", "gruneisen_parameter": null, "slope_cm-1_per_GPa": null, "kinetic_energy_and_motion": "Bi 93%"}, {"frequency_cm-1": 49, "symmetry": "T", "allowed_in": "Raman and infrared", "gruneisen_parameter": null, "slope_cm-1_per_GPa": null, "kinetic_energy_and_motion": "Bi 94%"}, {"frequency_cm-1": 54, "symmetry": "T", "allowed_in": "Raman and infrared", "gruneisen_parameter": 1.7, "slope_cm-1_per_GPa": 1.5, "kinetic_energy_and_motion": "Bi 91%"}, {"frequency_cm-1": 63, "symmetry": "A", "allowed_in": "Raman", "gruneisen_parameter": 1.3, "slope_cm-1_per_GPa": 1.4, "kinetic_energy_and_motion": "Bi 89%"}, {"frequency_cm-1": 66, "symmetry": "E", "allowed_in": "Raman", "gruneisen_parameter": 1.9, "slope_cm-1_per_GPa": 2.1, "kinetic_energy_and_motion": "Bi 97%"}, {"frequency_cm-1": 84, "symmetry": "A", "allowed_in": "Raman", "gruneisen_parameter": 0.7, "slope_cm-1_per_GPa": 1.0, "kinetic_energy_and_motion": "Bi 80%, O 20%"}, {"frequency_cm-1": 87, "symmetry": "E", "allowed_in": "Raman", "gruneisen_parameter": 1.3, "slope_cm-1_per_GPa": 1.9, "kinetic_energy_and_motion": "Bi 94%"}, {"frequency_cm-1": 87, "symmetry": "T", "allowed_in": "Raman and infrared", "gruneisen_parameter": 1.4, "slope_cm-1_per_GPa": 1.9, "kinetic_energy_and_motion": "Bi 88%"}, {"frequency_cm-1": 96, "symmetry": "T", "allowed_in": "Raman and infrared", "gruneisen_parameter": 0.8, "slope_cm-1_per_GPa": 1.2, "kinetic_energy_and_motion": "Bi 85%"}, {"frequency_cm-1": 102, "symmetry": "T", "allowed_in": "Raman and infrared", "gruneisen_parameter": -0.4, "slope_cm-1_per_GPa": -0.7, "kinetic_energy_and_motion": "Bi 78%, O 20%"}, {"frequency_cm-1": 107, "symmetry": "T", "allowed_in": "Raman and infrared", "gruneisen_parameter": 1.6, "slope_cm-1_per_GPa": 2.8, "kinetic_energy_and_motion": "Bi 54%, Sn 29%, O 17%"}, {"frequency_cm-1": 112, "symmetry": "T", "allowed_in": "Raman and infrared", "gruneisen_parameter": 1.8, "slope_cm-1_per_GPa": 3.3, "kinetic_energy_and_motion": "Bi 59%, O 21%, Sn 20%"}, {"frequency_cm-1": 127, "symmetry": "E", "allowed_in": "Raman", "gruneisen_parameter": 1.0, "slope_cm-1_per_GPa": 2.1, "kinetic_energy_and_motion": "Bi 92%"}, {"frequency_cm-1": 129, "symmetry": "T", "allowed_in": "Raman and infrared", "gruneisen_parameter": 1.1, "slope_cm-1_per_GPa": 2.4, "kinetic_energy_and_motion": "Bi 83%, O 16%"}, {"frequency_cm-1": 143, "symmetry": "A", "allowed_in": "Raman", "gruneisen_parameter": 1.5, "slope_cm-1_per_GPa": 3.5, "kinetic_energy_and_motion": "Bi 76%, O 24%"}, {"frequency_cm-1": 166, "symmetry": "A", "allowed_in": "Raman", "gruneisen_parameter": 1.0, "slope_cm-1_per_GPa": 2.9, "kinetic_energy_and_motion": "O 70%, Bi 30%"}, {"frequency_cm-1": 169, "symmetry": "T", "allowed_in": "Raman and infrared", "gruneisen_parameter": 2.2, "slope_cm-1_per_GPa": 6.2, "kinetic_energy_and_motion": "O 93%"}, {"frequency_cm-1": 180, "symmetry": "T", "allowed_in": "Raman and infrared", "gruneisen_parameter": 1.04, "slope_cm-1_per_GPa": 3.1, "kinetic_energy_and_motion": "O 85%"}, {"frequency_cm-1": 204, "symmetry": "E", "allowed_in": "Raman", "gruneisen_parameter": 1.06, "slope_cm-1_per_GPa": 3.6, "kinetic_energy_and_motion": "O 97%"}, {"frequency_cm-1": 207, "symmetry": "T", "allowed_in": "Raman and infrared", "gruneisen_parameter": 1.4, "slope_cm-1_per_GPa": 4.8, "kinetic_energy_and_motion": "O 82%, Bi 18%"}, {"frequency_cm-1": 219, "symmetry": "T", "allowed_in": "Raman and infrared", "gruneisen_parameter": 0.9, "slope_cm-1_per_GPa": 3.2, "kinetic_energy_and_motion": "O 86%"}, {"frequency_cm-1": 246, "symmetry": "T", "allowed_in": "Raman and infrared", "gruneisen_parameter": 0.75, "slope_cm-1_per_GPa": 3.0, "kinetic_energy_and_motion": "O 90%"}, {"frequency_cm-1": 252, "symmetry": "A", "allowed_in": "Raman", "gruneisen_parameter": 0.24, "slope_cm-1_per_GPa": 1.0, "kinetic_energy_and_motion": "O 89%"}, {"frequency_cm-1": 279, "symmetry": "E", "allowed_in": "Raman", "gruneisen_parameter": 1.37, "slope_cm-1_per_GPa": 6.3, "kinetic_energy_and_motion": "O 98%"}, {"frequency_cm-1": 279, "symmetry": "T", "allowed_in": "Raman and infrared", "gruneisen_parameter": 1.23, "slope_cm-1_per_GPa": 5.7, "kinetic_energy_and_motion": "O 94%"}, {"frequency_cm-1": 311, "symmetry": "T", "allowed_in": "Raman and infrared", "gruneisen_parameter": 0.88, "slope_cm-1_per_GPa": 4.5, "kinetic_energy_and_motion": "O 88%"}, {"frequency_cm-1": 317, "symmetry": "A", "allowed_in": "Raman", "gruneisen_parameter": 0.75, "slope_cm-1_per_GPa": 4.0, "kinetic_energy_and_motion": "O 89%; stretches Bi–O"}, {"frequency_cm-1": 350, "symmetry": "T", "allowed_in": "Raman and infrared", "gruneisen_parameter": 0.78, "slope_cm-1_per_GPa": 4.5, "kinetic_energy_and_motion": "O 95%; stretches Bi–O"}, {"frequency_cm-1": 354, "symmetry": "E", "allowed_in": "Raman", "gruneisen_parameter": 0.69, "slope_cm-1_per_GPa": 4.1, "kinetic_energy_and_motion": "O 95%; stretches Bi–O"}, {"frequency_cm-1": 369, "symmetry": "T", "allowed_in": "Raman and infrared", "gruneisen_parameter": 0.76, "slope_cm-1_per_GPa": 4.7, "kinetic_energy_and_motion": "O 95%; stretches Bi–O"}, {"frequency_cm-1": 442, "symmetry": "E", "allowed_in": "Raman", "gruneisen_parameter": 0.95, "slope_cm-1_per_GPa": 7.0, "kinetic_energy_and_motion": "O 98%; stretches Bi–O"}, {"frequency_cm-1": 451, "symmetry": "T", "allowed_in": "Raman and infrared", "gruneisen_parameter": 0.66, "slope_cm-1_per_GPa": 4.9, "kinetic_energy_and_motion": "O 97%; stretches Bi–O"}, {"frequency_cm-1": 480, "symmetry": "T", "allowed_in": "Raman and infrared", "gruneisen_parameter": 0.53, "slope_cm-1_per_GPa": 4.2, "kinetic_energy_and_motion": "O 96%; stretches Bi–O"}, {"frequency_cm-1": 523, "symmetry": "T", "allowed_in": "Raman and infrared", "gruneisen_parameter": 0.26, "slope_cm-1_per_GPa": 2.2, "kinetic_energy_and_motion": "O 96%; stretches Bi–O"}, {"frequency_cm-1": 548, "symmetry": "A", "allowed_in": "Raman", "gruneisen_parameter": 0.18, "slope_cm-1_per_GPa": 1.6, "kinetic_energy_and_motion": "O 97%; stretches Bi–O"}, {"frequency_cm-1": 563, "symmetry": "T", "allowed_in": "Raman and infrared", "gruneisen_parameter": 0.26, "slope_cm-1_per_GPa": 2.4, "kinetic_energy_and_motion": "O 95%; stretches Bi–O"}, {"frequency_cm-1": 588, "symmetry": "T", "allowed_in": "Raman and infrared", "gruneisen_parameter": 0.22, "slope_cm-1_per_GPa": 2.1, "kinetic_energy_and_motion": "O 93%; stretches Bi–O"}, {"frequency_cm-1": 626, "symmetry": "E", "allowed_in": "Raman", "gruneisen_parameter": 0.14, "slope_cm-1_per_GPa": 1.5, "kinetic_energy_and_motion": "O 96%; stretches Bi–O"}, {"frequency_cm-1": 627, "symmetry": "T", "allowed_in": "Raman and infrared", "gruneisen_parameter": 0.26, "slope_cm-1_per_GPa": 2.7, "kinetic_energy_and_motion": "O 92%; stretches Bi–O"}, {"frequency_cm-1": 642, "symmetry": "A", "allowed_in": "Raman", "gruneisen_parameter": 0.53, "slope_cm-1_per_GPa": 5.7, "kinetic_energy_and_motion": "O 100%; stretches Sn–O"}], "bulk_modulus_GPa": 60}, "structure": {"cell": {"a": 10.26}, "sites": [["Bi", "24f", 0.0153, 0.1767, 0.3198], ["Sn", "2a", 0, 0, 0], ["O", "8c", 0.1888, 0.1888, 0.1888], ["O", "8c", 0.3894, 0.3894, 0.3894], ["O", "24f", 0.0119, 0.3661, 0.7455]], "relaxed_in": "r²SCAN", "starting_structure": "a calculated one from the Materials Cloud three-dimensional crystals database, as copied in the data set Massive Atomic Diversity"}, "ground_state": {"method": "r²SCAN", "program": "dft", "energy_above_hull_meV_per_atom": 16, "magnetic_order": "none"}, "notes_on_the_results": {"notes": ["A separate calculation of its harmonic spectrum, by frozen waves, found no imaginary mode at its own wavevectors.", "The remaining notes are on the crystal's structure and ground state.", "The ground state's band edges weren't searched for again with spin–orbit coupling, so its gap with that may be too wide.", "Without spin–orbit coupling, a wide gap in r²SCAN of an oxide of Bi is typically within about 10% of the measured edge of absorption."]}, "run_times": {"this_property": ["r²SCAN relaxation in a fixed cell, 3 runs (33 atoms, 5×5×5 k-mesh): from 22 s (1 step) to 83 s (7 steps) on 16 vCPUs (AMD EPYC), summing to 2.7 min.", "r²SCAN DFPT Γ-point phonons with their ground state, 3 runs (33 atoms, 3×3×3 k-mesh): 2.3 to 2.7 min each on 16 vCPUs (AMD EPYC), summing to 7.3 min.", "Together these used 2.7 vCPU-hours."]}}